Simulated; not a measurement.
{"formula": "BaZrO3", "space_group": "Pm-3m", "property": "a first look at the phonon spectrum and its stability", "method": {"name": "harmonic phonons in a learned potential, starting from the crystal as relaxed in r²SCAN", "program": "the learned potential PET-OMat", "settings": {"potential": "PET-OMat"}, "run_in": "PET-OMat", "by_quantity": ["standard entropy: PET-OMat, harmonic, on a structure that the potential relaxed and DFT didn't, at 298 K", "heat capacity: PET-OMat, harmonic, at constant volume, on a structure that the potential relaxed and DFT didn't, at 298 K", "highest phonon at Γ without LO–TO splitting: PET-OMat, harmonic, on a structure that the potential relaxed and DFT didn't"], "in_general": "The potential, and not DFT, relaxes the crystal. Force constants come from moving each atom in a supercell. A potential has no electric fields or spins, so the LO–TO splitting is missing. In PET-MAD, 14 of 217 non-magnetic crystals known at room temperature have imaginary modes, and nine in ten of the stable ones' entropies lie within 8% of measured ones (CRC Handbook; Robie and Hemingway, 1995). The potential gives the forces, and no DFT is run. Our own scripts relax the crystal, and find the force constants and frequencies at the calculated wavevectors. phonopy interpolates, and the scripts sum over its modes."}, "notes": ["Dispersion: every mode's frequency in cm⁻¹ along three lines from Γ, in the reciprocal axes of the conventional cell, up to the wave that doubles the primitive cell. A point with * is interpolated."], "values": {"has_no_imaginary_phonon_by_a_learned_potential": true, "lowest_optical_phonon_at_Γ_(negative_if_imaginary)_by_a_learned_potential_in_cm⁻¹": 100, "highest_phonon_at_Γ_without_the_LO_shift_by_a_learned_potential_in_cm⁻¹": 467, "lowest_phonon_among_the_waves_that_double_the_cell_(negative_if_imaginary)_by_a_learned_potential_in_cm⁻¹": 22, "most_imaginary_phonon_(negative_or_0_if_there_is_none)_by_a_learned_potential_in_cm⁻¹": 0, "top_of_the_phonon_spectrum_by_a_learned_potential_in_cm⁻¹": 770, "mean_phonon_frequency_by_a_learned_potential_in_cm⁻¹": 268, "ratio_of_the_lowest_phonon_gap's_upper_edge_to_its_lower_(1_if_there_is_no_gap)_by_a_learned_potential": 1.02, "zero-point_energy_by_a_learned_potential_in_meV_per_atom": 49.8, "vibrational_entropy_at_298_K_by_a_learned_potential_in_J/(K·mol_of_atoms)": 26.3, "harmonic_heat_capacity_at_298_K_by_a_learned_potential_in_J/(K·mol_of_atoms)": 21.1}, "structure": {"cell": {"a": 4.205}, "sites": [["Ba", "1a", 0, 0, 0], ["Zr", "1b", 0.5, 0.5, 0.5], ["O", "3c", 0, 0.5, 0.5]], "relaxed_in": "r²SCAN", "starting_structure": "a measured one from the Crystallography Open Database"}, "notes_on_the_results": {"notes": ["Harmonic phonons in the learned potential PET-OMat, which learned PBE, from moving each atom in a supercell at least 14 Å across. The potential itself relaxed the crystal, to 15.19 Å³ per atom, and every value here is for that structure, which DFT didn't relax. The potential has no electric fields, so a polar insulator's LO–TO splitting is missing, and the top of its spectrum may be too low.", "Stability: no mode is imaginary at the wavevectors that were calculated, and the interpolation finds none between them, though it can miss a weak instability to a uniform strain.", "At Γ the optical modes are at 100 (×3), 182 (×3), 192 (×3) and 467 (×3) cm⁻¹. The whole spectrum's top is 770 cm⁻¹.", "On the zone's boundary, where a wave doubles the cell, the lowest mode at each point is 22 cm⁻¹ at R, 79 cm⁻¹ at M and 79 cm⁻¹ at X. The softest has 100% of its kinetic energy on O. O moves furthest.", "Branches, with each element's share of their kinetic energy: 12 from 0 to 423 cm⁻¹ (50% O, 25% Ba, 25% Zr); 3 from 432 to 770 cm⁻¹ (99% O). The gap between them is 9 cm⁻¹ wide, and the frequency of its upper edge is 1.02 times that of its lower edge.", "The mean frequency is 268 cm⁻¹. By element it is 92 for Ba, 220 for Zr and 342 for O. At 298 K the root-mean-square displacement along one axis is 0.088 Å for Ba, 0.057 Å for Zr and 0.105 Å for O. No displacement here counts as a value, and each may be far off, since they rest on a mode that is too near zero beside the calculation's noise.", "The zero-point energy is 49.8 meV per atom, and the vibrational free energy, with it, is 10 meV per atom at 298 K, −100 at 600 K and −302 at 1000 K. At 298 K the entropy is 26.3 and the heat capacity at constant volume 21.1 J/(K·mol of atoms), which is 85% of 3R. These leave out anharmonicity, thermal expansion and any part of the electrons or spins.", "Along (ζ, 0, 0), ζ = 0: 0 (×3), 100 (×3), 182 (×3), 192 (×3), 467 (×3); ζ = 1/8*: 37 (×2), 62, 114 (×2), 133, 190 (×2), 199, 201 (×2), 272, 467 (×2), 515; ζ = 1/4*: 59 (×2), 102, 127 (×2), 168, 198 (×2), 214, 228 (×2), 362, 463 (×2), 620; ζ = 3/8*: 72 (×2), 122, 123 (×2), 197 (×2), 198, 227, 251 (×2), 405, 456 (×2), 680; ζ = 1/2: 79 (×2), 117 (×2), 129, 194 (×2), 210, 231, 258 (×2), 422, 452 (×2), 689.", "Along (ζ, ζ, 0), ζ = 0: as above; ζ = 1/8*: 48, 50, 80, 121, 121, 138, 189, 199, 207, 217, 219, 320, 465, 476, 556; ζ = 1/4: 69, 71, 98, 128, 141, 179, 181, 217, 237, 270, 276, 401, 453, 493, 707; ζ = 3/8*: 77, 78, 88, 112, 129, 193, 200, 243, 262, 315, 320, 410, 438, 506, 746; ζ = 1/2: 79, 81 (×2), 83, 136, 201 (×2), 271 (×2), 338 (×2), 394, 432, 511, 741.", "Along (ζ, ζ, ζ), ζ = 0: as above; ζ = 1/8*: 57 (×2), 90, 130 (×2), 139, 182, 208 (×2), 238 (×2), 346, 476 (×2), 592; ζ = 1/4*: 81 (×2), 86, 145, 148 (×2), 209, 243 (×2), 305 (×2), 400, 490 (×2), 731; ζ = 3/8*: 82, 92, 93 (×2), 103 (×2), 274 (×2), 277, 343 (×2), 367, 498 (×2), 753; ζ = 1/2: 22 (×3), 98 (×3), 291 (×3), 357 (×3), 501 (×2), 770."]}, "run_times": {"this_calculation": ["The learned potential PET-OMat, relaxation, and finite-displacement phonons in a supercell (160 atoms, 30 displacements): 23 s on 4 vCPUs (AMD EPYC).", "phonopy, phonon spectrum and thermal properties from given force constants (5 atoms): 1 s on 4 vCPUs (Intel Xeon).", "phonopy, phonon dispersion from given force constants (5 atoms): 1 s on 4 vCPUs (Intel Xeon).", "Together these used 1.7 vCPU-minutes."]}}